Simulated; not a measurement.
{"formula": "KZrVF7", "space_group": "Pnna", "property": "band gap", "method": {"name": "HSE06, without phonons or spin–orbit coupling", "program": "dft", "known_error": "In our tests on 44 magnetic insulators of 3d metals, HSE06 missed the measured gap, mostly an edge of absorption, by 0.7 eV on average, and was usually too wide."}, "notes": ["Excitations within a partly filled d shell can absorb light far below this gap.", "Coordinates of k are in the reciprocal axes of the conventional cell.", "The remaining notes are on the crystal's structure and ground state.", "r²SCAN+U can choose the wrong magnetic order, or give one to a crystal that really has none."], "caution": "The crystal's structure or ground state is in some doubt; see the notes after the results.", "structure": {"cell": {"a": 11.156, "b": 7.847, "c": 6.413}, "sites": [["K", "4c", 0.25, 0, 0.2291], ["Zr", "4d", 0.594, 0.25, 0.25], ["V", "4d", 0.9028, 0.25, 0.25], ["F", "4d", 0.4149, 0.25, 0.25], ["F", "8e", 0.0444, 0.1846, 0.446], ["F", "8e", 0.1042, 0.0035, 0.8478], ["F", "8e", 0.251, 0.2049, 0.5689]], "relaxed_in": "r²SCAN+U (U = 1 eV on V)", "starting_structure": "a measured one from the Crystallography Open Database"}, "values": {"band_gap_eV": 3.43, "gap_type": "direct", "valence_top_at": "Γ", "conduction_bottom_at": "Γ", "least_direct_gap_eV": 3.43, "sizes_of_the_largest_moments_within_atomic_spheres_μB": {"V": 2.29}}, "ground_state": {"method": "r²SCAN+U", "program": "dft", "energy_above_hull_meV_per_atom": 7, "band_gap_eV": 2.34, "magnetic_order": "ferromagnetic", "kind_of_order_is_decided_in_this_method": false}, "notes_on_the_results": {"notes": ["Both edges belong to the majority spin.", "The valence bands are as high at the zone-boundary point k = (0, 0.5, 0.5), to within 0.01 eV.", "The remaining notes are on the crystal's structure and ground state.", "The magnetic order is undecided, since the lowest states are too close to rank with confidence."]}, "run_times": {"this_property": ["HSE06 single point with band energies (40 atoms, 18 k-points, bands at 6 k-points, spin-polarised): 66 s on 32 vCPUs (AMD EPYC)."]}}